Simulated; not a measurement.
{"formula": "LiPuBr5", "space_group": "C2/c", "property": "magnetic ground state among collinear orders", "method": {"name": "r²SCAN+U (U = 1 eV on Pu)", "program": "dft", "known_error": "Our tests don't give its error for the magnetic order of a compound of Np or Pu, and it can choose the wrong order, or give one to a crystal that really has none."}, "notes": ["The moments are spins alone, and a site's is that within a sphere whose radius is about 0.4 of its atom's shortest bond.", "A label such as Br1 counts that element's sites, in the structure's order.", "The values with spin–orbit coupling rest on a further run, with no atom moved and the spins started along c. All the others leave it out. A small change in an actinide's spin doesn't show that the coupling matters little.", "The moments on plutonium are the spins alone, without the orbital moment, which opposes the spin and is usually as large or larger. The real moments on plutonium, and their order, may be quite different, or they may vanish."], "caution": "Some of these results are doubtful; see the notes after them.", "values": {"magnetic_order": "ferromagnetic", "kind_of_order_is_decided_in_this_method": false, "net_moment_μB_per_formula_unit": 4.0, "magnetisation_T": 0.18, "site_moments_μB": {"Pu": 4.05, "Br1": -0.05, "Br2": -0.06, "Br3": -0.05}, "with_spin_orbit": {"sizes_of_spin_moments_μB": {"Pu": 3.84}, "net_spin_moment_μB_per_formula_unit": 3.87}, "without_it_on_the_same_k_points": {"sizes_of_spin_moments_μB": {"Pu": 4.05}, "net_spin_moment_μB_per_formula_unit": 4.0}, "list_of_orders": [{"order": "spins opposed in none of the Pu–Pu pairs at 5.53 Å, all at 7.25 Å and all at 7.39 Å", "energy_meV_per_magnetic_atom": 0.0}, {"order": "parallel spins", "energy_meV_per_magnetic_atom": 0}, {"order": "spins opposed in half of the Pu–Pu pairs at 5.53 Å, half at 7.25 Å and none at 7.39 Å", "energy_meV_per_magnetic_atom": 2.4}, {"order": "spins opposed in half of the Pu–Pu pairs at 5.53 Å, half at 7.25 Å and all at 7.39 Å", "energy_meV_per_magnetic_atom": 2.8}, {"order": "spins opposed in all of the Pu–Pu pairs at 5.53 Å, all at 7.25 Å and none at 7.39 Å", "energy_meV_per_magnetic_atom": 4.6}]}, "structure": {"cell": {"a": 10.891, "b": 10.001, "c": 10.493, "beta": 117.75}, "sites": [["Li", "4e", 0, 0.1289, 0.25], ["Pu", "4c", 0.25, 0.25, 0], ["Br", "4e", 0, 0.68, 0.25], ["Br", "8f", 0.114, 0.3015, 0.1572], ["Br", "8f", 0.17, 0.0119, 0.4767]], "relaxed_in": "r²SCAN+U (U = 1 eV on Pu)", "starting_structure": "a calculated one from the Alexandria database"}, "ground_state": {"method": "r²SCAN+U", "program": "dft", "energy_above_hull_meV_per_atom": 55}, "notes_on_the_results": {"notes": ["By their coarse meshes of k-points, the list's energies can be several meV off.", "The magnetic order is undecided, since the lowest states are too close to rank with confidence. One of them has opposed spins and no net moment, and the values are for another. The pairs that Br bridges at over 140° are Pu–Br–Pu at 5.53 Å (152°).", "This is the lowest state found from six collinear starts. The list's distances and energies, per Pu, are from rougher runs with fewer k-points, on the structure relaxed from parallel spins. With the full k-points, and relaxed only where that promised a gain, the best other state lies within 0.1 meV per Pu of it. The gap depends on the order: in r²SCAN+U and on the same k-points, another state, with opposed spins and no net moment, has a gap that is 0.10 eV wider. The list leaves out further states, from +5.5 up.", "The electrons with a U may settle in several states, and this is the lowest that a search found in this cell."]}}